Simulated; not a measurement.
{"step": "HCHO* → HCO* + H*", "covered_by": "O*, 12 in the cell, or 10.7 a nm²", "face": "Mo(110)", "about": "Part of a network of reactions for the thermal atomic layer deposition of Mo on itself. The slab was cut from the crystal at rev-vdW-DF2's lattice (a = 3.149 Å), and is 6.7 Å thick, with its lowest 50% of atoms held. In rev-vdW-DF2's tests of this slab with Cl, CO and an adatom, a finer k-mesh than the energies' moved an energy of adsorption by up to 0.03 eV (1.5%), a wider cell (where the site was the same) by 0.02 eV (0.8%), and more held layers by 0.02 eV (0.9%), where the percentages are of those energies' mean size. ", "method": "Plane-wave PAW DFT in our DFT code. rev-vdW-DF2 made the structures and vibrations, from starts that learned potentials proposed, and r²SCAN+rVV10, optB88-vdW and RPBE are single points on those structures. optB88-vdW is close kin to rev-vdW-DF2, so their agreement shows little. RPBE has no dispersion, so it binds large fragments too weakly, to the slab and to each other. A star marks what is adsorbed. Energies are electronic, with no zero-point energy unless they say so. PET-MAD ran with D3 dispersion. The slab is Mo64, with its lowest 32 atoms held, in a cell of 1.12 nm² by 22.5 Å, with a dipole correction. Its k-mesh is 2×2 shifted for structures and 3×3 for energies, which are extrapolated from a Gaussian smearing of 0.2 eV. Each energy had a search for lower electronic states. rev-vdW-DF2's also tested for a magnet, and the other methods have spin only where it found one. In a bond or a structure the slab's atoms are marked (s) and the layer's (l), and z is from the slab's highest atom under the layer alone. Atoms count as bonded within 1.22 times the sum of their covalent radii plus 0.1 Å, and hollows of different stacking aren't told apart. Wavenumbers are with the slab held still, so by the reduced mass the stretch of a bond to one of its atoms is too low, by up to about half where that atom is much the lighter. The layer is held still too, so the stretch of a heavy atom's bond to one of its light atoms can be several times too low. The layer's copies are spectators, and whatever the equation names is added to them. Every structure has that same count, which stay whole on the slab but are arranged anew, and its energy is taken against the layer alone, as its own search arranged it, which needn't be the lowest way. What is added can squeeze the spectators into the rest of a small cell, which can cost more than on a wide face at this coverage. Only a metal atom that is added, bare or in a complex, may bond to spectators, and not if one of its ligands is their like. Any other bond to one counts as another species, and so as another step. Whether such a layer would form, or last at a process's temperature, isn't tested here. Each reactant and product is at its lowest found, in a cell of its own with the whole layer.", "the_layer_alone_in_rev-vdW-DF2": {"copies_by_their_bonds": {"O to 3 Mo": 11, "O to 4 Mo": 1}}, "search": "The learned potential PET-MAD began 18 scans and 40 guesses with the bonds half made, tried tops in 64 further arrangements of the spectators, and refined the lowest. DFT tried 3 of its lowest paths, and a lower one may exist. Moves between sites, of the spectators too, are taken to be faster than the step.", "known_errors": ["Against 15 barriers of small molecules on Ru, Rh, Ir and NiAl, derived from measurements (three are those of functionals that match molecular beams, one of them RPBE), the mean absolute error was 0.41 eV (46% of the mean size) in rev-vdW-DF2, 0.50 (55%) in r²SCAN+rVV10, 0.35 (39%) in optB88-vdW and 0.16 (18%) in RPBE. On average rev-vdW-DF2 put the 7 from the gas 0.56 eV (77%) too low, the 5 splittings on the surface 0.29 eV (31%) too low and the 3 recombinations 0.28 eV (22%) too high. In rev-vdW-DF2, 29 differences between them of over 0.2 eV (0.87 on average) were 58% off, and 86% had the right sign. So rev-vdW-DF2 missed our pass mark (0.2 eV and 25%, with differences under 50% off and 85% right in sign). RPBE met it. Trends between faces are barely tested. No measured case had a halogen, a precursor or a large ligand, or was on Mo or a silicide.", "That check is of clean faces. Among spectators only two values were checked, water's binding among O on Ru and CO's barrier to burning among O on Rh (with 0.44 of a layer, against the measured 0.5), and the mean absolute error was 0.18 eV (20% of the mean size) in rev-vdW-DF2, 0.33 (37%) in r²SCAN+rVV10, 0.18 (21%) in optB88-vdW and 0.27 (30%) in RPBE. These are too few for a pass.", "A lower arrangement may exist. A fragment that is no step's reactant has seldom had such a start.", "Of 161 random states and tops on covered faces, a search twice as long from another seed found one lower by over 0.1 eV for 29 (18%), by 1.12 eV at most, and only a higher one for 25. It found one for 1 of the 2 that had none.", "In 14 random cases with no spin in the narrower cells, VASP's r²SCAN+rVV10 gave the saddles' heights over their two ends within 0.008 eV of this program's on average (1.0% of their mean size), and 0.04 eV at worst."], "outcome": "The top is a saddle that was converged on DFT's forces, with a negative curvature along its mode. DFT relaxations from its two sides gave the structures before and after it. Those could stop at 0.05 eV/Å, so either may be a shelf and no true minimum.", "top_above_the_reactants_eV": {"covered": {"rev-vdW-DF2": 0.85, "r²SCAN+rVV10": 0.88, "optB88-vdW": 0.87, "RPBE": 0.89, "range": "0.04 eV, 5% of their mean size (0.03 eV without RPBE)"}, "clean": {"rev-vdW-DF2": 0.41, "r²SCAN+rVV10": 0.43, "optB88-vdW": 0.43, "RPBE": 0.42}}, "top_above_the_free_molecule_eV": {"covered": {"r²SCAN+rVV10": -1.39, "optB88-vdW": -1.06, "RPBE": -0.23, "signs": "agree"}, "clean": {"rev-vdW-DF2": -1.98, "r²SCAN+rVV10": -2.25, "optB88-vdW": -1.9, "RPBE": -1.15}}, "top_above_the_products_eV": {"covered": {"rev-vdW-DF2": 1.01, "r²SCAN+rVV10": 1.1, "optB88-vdW": 0.96, "RPBE": 0.98, "range": "0.14 eV, 14% of their mean size (0.14 eV without RPBE)"}, "clean": {"rev-vdW-DF2": 0.87, "r²SCAN+rVV10": 0.93, "optB88-vdW": 0.88, "RPBE": 0.84}}, "reaction_energy_eV": {"covered": {"rev-vdW-DF2": -0.15, "r²SCAN+rVV10": -0.22, "optB88-vdW": -0.09, "RPBE": -0.09, "range": "0.13 eV, 95% of their mean size (0.13 eV without RPBE)", "signs": "agree"}, "clean": {"rev-vdW-DF2": -0.46, "r²SCAN+rVV10": -0.49, "optB88-vdW": -0.44, "RPBE": -0.42}}, "rise_of_the_top_from_the_clean_face_eV": {"r²SCAN+rVV10": 0.85, "optB88-vdW": 0.84, "RPBE": 0.91, "signs": "agree"}, "rates": {"about": "By transition-state theory, at kT/h over the highest in free energy of the top and the two sides, with no tunnelling, diffusion or count of equivalent paths. Where two fragments meet, a constant is per site, and is to be multiplied by both coverages. The adsorbate's atoms vibrate harmonically on a rigid slab, with imaginary modes and those under 50 cm⁻¹ raised to that, which understates the entropy of what is loosely bound. They leave out the layer's own vibrations and the entropy of its arrangements.", "°C": [200, 300, 400], "forward": {"rev-vdW-DF2_zero_point_change_to_the_top_eV": -0.13, "rev-vdW-DF2_prefactor_over_the_top_at_300_°C_per_s": "8.9e+12", "log10_rate_constant_per_s": {"rev-vdW-DF2": [5.2, 6.6, 7.6], "r²SCAN+rVV10": [4.9, 6.4, 7.4], "optB88-vdW": [5.0, 6.4, 7.5], "RPBE": [4.8, 6.3, 7.3], "range": [0.4, 0.3, 0.3], "range_without_RPBE": [0.3, 0.2, 0.2]}}, "backward": {"rev-vdW-DF2_zero_point_change_to_the_top_eV": -0.01, "rev-vdW-DF2_prefactor_over_the_top_at_300_°C_per_s": "6.9e+12", "log10_rate_constant_per_s": {"rev-vdW-DF2": [2.2, 4.1, 5.4], "r²SCAN+rVV10": [1.2, 3.2, 4.7], "optB88-vdW": [2.6, 4.4, 5.7], "RPBE": [2.4, 4.3, 5.6], "range": [1.4, 1.2, 1.0], "range_without_RPBE": [1.4, 1.2, 1.0]}}, "from_the_gas": {"about": "Of an ideal gas that is trapped at every collision, and then either leaves or takes this step, on 15 sites a nm². It assumes a free way to where the path begins, which may be a ready hole in the layer, so the real chance may be orders of magnitude lower.", "collisions_per_site_and_s_at_10_Pa": [15000.0, 13000.0, 12000.0], "log10_chance_per_collision_if_the_way_in_is_free": {"rev-vdW-DF2": [0.0, 0.0, 0.0], "r²SCAN+rVV10": [0.0, 0.0, 0.0], "optB88-vdW": [0.0, 0.0, 0.0], "RPBE": [-1.4, -1.8, -2.1], "range": [1.4, 1.8, 2.1], "range_without_RPBE": [0.0, 0.0, 0.0]}}}, "in_rev-vdW-DF2": {"apart": {"HCHO*": "C to 3 Mo; O to 2 Mo", "HCO*": "C to 3 Mo; O to 3 Mo", "H*": "H to 2 Mo"}, "along_the_path": {"before": {"eV_against_the_top_on_the_structures_mesh": -0.76, "parting_C1–H3_Å": 1.12, "bonded": "C to 3 Mo; O to 2 Mo"}, "top": {"eV_against_the_top_on_the_structures_mesh": 0.0, "parting_C1–H3_Å": 1.55, "bonded": "C to 1 Mo; H to 1 Mo; O to 2 Mo"}, "after": {"eV_against_the_top_on_the_structures_mesh": -0.83, "parting_C1–H3_Å": 2.49, "bonded": "C to 3 Mo; H to 3 Mo; O to 2 Mo"}}, "at_the_top": {"bonds_to_the_slab_Å": {"C1–Mo(s)": [2.07], "H3–Mo(s)": [1.82], "O4–Mo(s)": [2.2, 2.23]}, "own_bonds_Å": {"C1–H2": 1.11, "C1–O4": 1.34}, "bader_charge_e": -0.81, "bader_charges_e": {"C1": 0.3, "H2": 0.11, "H3": -0.14, "O4": -1.08}, "work_function_eV": {"the_layer_alone": 5.94, "with_it": 5.86}, "wavenumbers_cm-1": "852i 186 231 295 379 574 834 884 1130 1214 1582 2932", "to_the_nearest_spectators_Å": ["O4–O(l) 2.80", "C1–O(l) 2.81", "O4–O(l) 2.89"], "structure_Å": "C1 0.00 0.00 1.66; H2 -0.47 0.03 2.65; H3 0.18 -1.51 1.34; O4 1.24 0.50 1.60; Mo(s) -0.77 -0.85 -0.07; Mo(s) 1.96 -0.61 -0.19; Mo(s) 0.91 1.85 -0.10; O(l) 2.35 2.98 0.93; O(l) -2.22 -1.65 1.15; O(l) 3.18 -1.57 1.07"}}, "doubts": ["The barrier to getting through the layer from the gas has no estimate here, and may be what limits this step."], "run_times": ["a search for a fragment's layers with the learned potential PET-MAD (89 atoms): 1,288 s on 16 vCPUs (AMD EPYC).", "anneals by molecular dynamics, and relaxations with a learned potential, and not DFT (76 atoms): 125 s on one shared H100.", "relaxations with a learned potential, and not DFT (76 atoms): 2 s on one shared H100.", "rev-vdW-DF2 relaxation of a slab in our DFT code, 5 runs (76 atoms): 40 to 178 s each on 16 vCPUs (AMD EPYC, Intel Xeon).", "rev-vdW-DF2 single point on a slab in our DFT code, with a search for lower electronic states, 3 runs (76 to 80 atoms): 17 to 727 s each on 16 vCPUs (AMD EPYC, Intel Xeon).", "a search for a fragment's poses with the learned potential PET-MAD (68 atoms): 79 s on 16 vCPUs (AMD EPYC).", "a search for a step's saddles with the learned potential PET-MAD, 2 runs (68 to 80 atoms): 468 to 1,010 s each on 16 vCPUs (AMD EPYC, Intel Xeon).", "a search for a fragment's poses among spectators with the learned potential PET-MAD (80 atoms): 252 s on 16 vCPUs (AMD EPYC).", "rev-vdW-DF2 search for a saddle and its ends in our DFT code, with the learned potential PET-MAD choosing the steps (80 atoms): 3,299 s on 16 vCPUs (Intel Xeon).", "r²SCAN+rVV10 single point on a slab in our DFT code, with a search for lower electronic states, 2 runs (76 to 80 atoms): 117 to 174 s each on 16 vCPUs (AMD EPYC).", "optB88-vdW single point on a slab in our DFT code, with a search for lower electronic states, 2 runs (76 to 80 atoms): 35 to 123 s each on 16 vCPUs (AMD EPYC, Intel Xeon).", "RPBE single point on a slab in our DFT code, with a search for lower electronic states, 2 runs (76 to 80 atoms): 31 to 39 s each on 16 vCPUs (AMD EPYC).", "rev-vdW-DF2 force constants of an adsorbate by finite differences in our DFT code (80 atoms): 641 s on 16 vCPUs (Intel Xeon)."]}